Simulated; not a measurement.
{"series": "X–H + H in a bond of the channel → bare X + H₂, in a cell of charge +1 (X is the site's own atom), at the dangling bond that H114 leaves in a stack of HfO₂/SiO₂ on Si(001), and in stacks of the same bonding, by the channel's share of Ge", "what_changes": "the channel's share of Ge", "about": "These values are gathered from the members' own records, and the series may have further members that aren't given here. A pair of members is compared in the methods that have both. The methods disagree on it if two put it in opposite orders, each by more than any stated margin, and it's otherwise too close to tell if one is within that margin. Signs are counted likewise. A percentage is null where the mean size is within the margin. Agreement between methods doesn't show that they're right.", "quantities": [{"quantity": "the barrier from the start, in eV", "methods_and_checks": [{"for": ["0%: a dangling bond on Si, backed by two Si and one O, with Si"], "about": "Plane-wave PAW DFT, with waves that fade out about a cutoff of 510 eV and end at 561, the one k-point (¼, ¼, ¼) and 0.01 eV of Gaussian smearing. A learned potential proposed each route, and r²SCAN and HSE06 each relaxed its ends and its elastic band, unless a member's note says otherwise. The other hybrids are single points on HSE06's path, and the other functionals on r²SCAN's. Each member has its own lowest route, so the partner atoms can differ, as well as what the series changes. A route has a start and an end. Each is this route's own local minimum, with the reactants or the products side by side, and their lowest form can lie well under it. A site alone was relaxed once from the clean stack's structure, with no search for lower forms. Against 10 measured activation energies of H₂'s reaction with dangling bonds and of the H's loss, with zero-point terms, HSE06 was 0.35 eV off on average (16% of their size). That missed our marks, but beat predicting no change between like cases. The others' mean misses were: HISS 0.36 eV (17%), r²SCAN 0.39 eV (18%). At the Si and Ge of a channel, its barriers counted from H₂ in the gas were on average 0.33 eV too low (21%), and its energies to free an H atom 0.48 eV too high (18%). Some of the measured barriers count from H₂ dissolved in the oxide, which could move that first error by 0.1 eV (6%) either way. Those are all in Si, SiGe, SiC or SiO₂, and no other material's, passivant's or step's energy was checked. For HfO₂/SiO₂ on Si(001), the HSE06 barrier for holes from Si into amorphous SiO₂, as a mean over its interfaces, is 0.61 eV (14%) under the median of 4 laboratories' measurements. For HfO₂/SiO₂ on Si(001), the HSE06 barrier for holes from amorphous HfO₂ into amorphous SiO₂, as a mean over its interfaces, is 0.54 eV (53%) under the median of 2 laboratories' measurements. For HfO₂/SiO₂ on Si(001), the HSE06 barrier for electrons from the valence edge of Si into amorphous SiO₂, as a mean over its interfaces, is 0.63 eV (15%) under the median of 2 laboratories' measurements. "}, {"for": ["25%: a dangling bond on Si, backed by two Ge and one O, with Si₀.₇₅Ge₀.₂₅"], "about": "Plane-wave PAW DFT, with waves that fade out about a cutoff of 510 eV and end at 561, the one k-point (¼, ¼, ¼) and 0.01 eV of Gaussian smearing. A learned potential proposed each route, and r²SCAN and HSE06 each relaxed its ends and its elastic band, unless a member's note says otherwise. The other hybrids are single points on HSE06's path, and the other functionals on r²SCAN's. Each member has its own lowest route, so the partner atoms can differ, as well as what the series changes. A route has a start and an end. Each is this route's own local minimum, with the reactants or the products side by side, and their lowest form can lie well under it. A site alone was relaxed once from the clean stack's structure, with no search for lower forms. Against 10 measured activation energies of H₂'s reaction with dangling bonds and of the H's loss, with zero-point terms, HSE06 was 0.35 eV off on average (16% of their size). That missed our marks, but beat predicting no change between like cases. The others' mean misses were: HISS 0.36 eV (17%), r²SCAN 0.39 eV (18%). At the Si and Ge of a channel, its barriers counted from H₂ in the gas were on average 0.33 eV too low (21%), and its energies to free an H atom 0.48 eV too high (18%). Some of the measured barriers count from H₂ dissolved in the oxide, which could move that first error by 0.1 eV (6%) either way. Those are all in Si, SiGe, SiC or SiO₂, and no other material's, passivant's or step's energy was checked. For HfO₂/SiO₂ on Si₀.₇₅Ge₀.₂₅(001), the HSE06 barrier for holes from amorphous HfO₂ into amorphous SiO₂, as a mean over its interfaces, is 0.54 eV (53%) under the median of 2 laboratories' measurements. "}, {"for": ["50%: a dangling bond on Si, backed by one Ge, one O and one Si, with Si₀.₅Ge₀.₅"], "about": "Plane-wave PAW DFT, with waves that fade out about a cutoff of 510 eV and end at 561, the one k-point (¼, ¼, ¼) and 0.01 eV of Gaussian smearing. A learned potential proposed each route, and r²SCAN and HSE06 each relaxed its ends and its elastic band, unless a member's note says otherwise. The other hybrids are single points on HSE06's path, and the other functionals on r²SCAN's. Each member has its own lowest route, so the partner atoms can differ, as well as what the series changes. A route has a start and an end. Each is this route's own local minimum, with the reactants or the products side by side, and their lowest form can lie well under it. A site alone was relaxed once from the clean stack's structure, with no search for lower forms. Against 10 measured activation energies of H₂'s reaction with dangling bonds and of the H's loss, with zero-point terms, HSE06 was 0.35 eV off on average (16% of their size). That missed our marks, but beat predicting no change between like cases. The others' mean misses were: HISS 0.36 eV (17%), r²SCAN 0.39 eV (18%). At the Si and Ge of a channel, its barriers counted from H₂ in the gas were on average 0.33 eV too low (21%), and its energies to free an H atom 0.48 eV too high (18%). Some of the measured barriers count from H₂ dissolved in the oxide, which could move that first error by 0.1 eV (6%) either way. Those are all in Si, SiGe, SiC or SiO₂, and no other material's, passivant's or step's energy was checked. For HfO₂/SiO₂ on Si₀.₅Ge₀.₅(001), the HSE06 barrier for holes from amorphous HfO₂ into amorphous SiO₂, as a mean over its interfaces, is 0.54 eV (53%) under the median of 2 laboratories' measurements. For HfO₂/SiO₂ on Si₀.₅Ge₀.₅(001), the HSE06 barrier for electrons from Si₀.₅Ge₀.₅ into amorphous SiO₂, as a mean over its interfaces, is 0.75 eV (24%) under one laboratory's measurement. "}], "members": [{"member": "0%: a dangling bond on Si, backed by two Si and one O, with Si", "HSE06": 1.23, "HISS": 1.4, "r²SCAN": 1.19}, {"member": "25%: a dangling bond on Si, backed by two Ge and one O, with Si₀.₇₅Ge₀.₂₅", "HSE06": 1.25, "HISS": 1.4, "r²SCAN": 1.22}, {"member": "50%: a dangling bond on Si, backed by one Ge, one O and one Si, with Si₀.₅Ge₀.₅", "HSE06": 1.22, "HISS": 1.37, "r²SCAN": 1.19}], "agreement": {"margin": 0.05, "all methods": {"on_each_member's_sign": {"agree": 3, "disagree": 0}, "on_each_pair's_order": {"agree": 0, "disagree": 0, "too_close_to_tell": 3}}, "HISS against HSE06": {"on_each_member's_sign": {"agree": 3, "disagree": 0}, "on_each_pair's_order": {"agree": 0, "disagree": 0, "too_close_to_tell": 3}, "mean_difference": 0.157, "mean_absolute_difference_as_percent_of_the_mean_size": 12.7, "mean_absolute_difference_in_changes_between_members_as_percent_of_their_mean_size": null}, "r²SCAN against HSE06": {"on_each_member's_sign": {"agree": 3, "disagree": 0}, "on_each_pair's_order": {"agree": 0, "disagree": 0, "too_close_to_tell": 3}, "mean_difference": -0.0333, "mean_absolute_difference_as_percent_of_the_mean_size": 2.7, "mean_absolute_difference_in_changes_between_members_as_percent_of_their_mean_size": null}}}, {"quantity": "the reverse barrier, in eV", "methods_and_checks": [{"for": ["0%: a dangling bond on Si, backed by two Si and one O, with Si"], "about": "Plane-wave PAW DFT, with waves that fade out about a cutoff of 510 eV and end at 561, the one k-point (¼, ¼, ¼) and 0.01 eV of Gaussian smearing. A learned potential proposed each route, and r²SCAN and HSE06 each relaxed its ends and its elastic band, unless a member's note says otherwise. The other hybrids are single points on HSE06's path, and the other functionals on r²SCAN's. Each member has its own lowest route, so the partner atoms can differ, as well as what the series changes. A route has a start and an end. Each is this route's own local minimum, with the reactants or the products side by side, and their lowest form can lie well under it. A site alone was relaxed once from the clean stack's structure, with no search for lower forms. Against 10 measured activation energies of H₂'s reaction with dangling bonds and of the H's loss, with zero-point terms, HSE06 was 0.35 eV off on average (16% of their size). That missed our marks, but beat predicting no change between like cases. The others' mean misses were: HISS 0.36 eV (17%), r²SCAN 0.39 eV (18%). At the Si and Ge of a channel, its barriers counted from H₂ in the gas were on average 0.33 eV too low (21%), and its energies to free an H atom 0.48 eV too high (18%). Some of the measured barriers count from H₂ dissolved in the oxide, which could move that first error by 0.1 eV (6%) either way. Those are all in Si, SiGe, SiC or SiO₂, and no other material's, passivant's or step's energy was checked. For HfO₂/SiO₂ on Si(001), the HSE06 barrier for holes from Si into amorphous SiO₂, as a mean over its interfaces, is 0.61 eV (14%) under the median of 4 laboratories' measurements. For HfO₂/SiO₂ on Si(001), the HSE06 barrier for holes from amorphous HfO₂ into amorphous SiO₂, as a mean over its interfaces, is 0.54 eV (53%) under the median of 2 laboratories' measurements. For HfO₂/SiO₂ on Si(001), the HSE06 barrier for electrons from the valence edge of Si into amorphous SiO₂, as a mean over its interfaces, is 0.63 eV (15%) under the median of 2 laboratories' measurements. "}, {"for": ["25%: a dangling bond on Si, backed by two Ge and one O, with Si₀.₇₅Ge₀.₂₅"], "about": "Plane-wave PAW DFT, with waves that fade out about a cutoff of 510 eV and end at 561, the one k-point (¼, ¼, ¼) and 0.01 eV of Gaussian smearing. A learned potential proposed each route, and r²SCAN and HSE06 each relaxed its ends and its elastic band, unless a member's note says otherwise. The other hybrids are single points on HSE06's path, and the other functionals on r²SCAN's. Each member has its own lowest route, so the partner atoms can differ, as well as what the series changes. A route has a start and an end. Each is this route's own local minimum, with the reactants or the products side by side, and their lowest form can lie well under it. A site alone was relaxed once from the clean stack's structure, with no search for lower forms. Against 10 measured activation energies of H₂'s reaction with dangling bonds and of the H's loss, with zero-point terms, HSE06 was 0.35 eV off on average (16% of their size). That missed our marks, but beat predicting no change between like cases. The others' mean misses were: HISS 0.36 eV (17%), r²SCAN 0.39 eV (18%). At the Si and Ge of a channel, its barriers counted from H₂ in the gas were on average 0.33 eV too low (21%), and its energies to free an H atom 0.48 eV too high (18%). Some of the measured barriers count from H₂ dissolved in the oxide, which could move that first error by 0.1 eV (6%) either way. Those are all in Si, SiGe, SiC or SiO₂, and no other material's, passivant's or step's energy was checked. For HfO₂/SiO₂ on Si₀.₇₅Ge₀.₂₅(001), the HSE06 barrier for holes from amorphous HfO₂ into amorphous SiO₂, as a mean over its interfaces, is 0.54 eV (53%) under the median of 2 laboratories' measurements. "}, {"for": ["50%: a dangling bond on Si, backed by one Ge, one O and one Si, with Si₀.₅Ge₀.₅"], "about": "Plane-wave PAW DFT, with waves that fade out about a cutoff of 510 eV and end at 561, the one k-point (¼, ¼, ¼) and 0.01 eV of Gaussian smearing. A learned potential proposed each route, and r²SCAN and HSE06 each relaxed its ends and its elastic band, unless a member's note says otherwise. The other hybrids are single points on HSE06's path, and the other functionals on r²SCAN's. Each member has its own lowest route, so the partner atoms can differ, as well as what the series changes. A route has a start and an end. Each is this route's own local minimum, with the reactants or the products side by side, and their lowest form can lie well under it. A site alone was relaxed once from the clean stack's structure, with no search for lower forms. Against 10 measured activation energies of H₂'s reaction with dangling bonds and of the H's loss, with zero-point terms, HSE06 was 0.35 eV off on average (16% of their size). That missed our marks, but beat predicting no change between like cases. The others' mean misses were: HISS 0.36 eV (17%), r²SCAN 0.39 eV (18%). At the Si and Ge of a channel, its barriers counted from H₂ in the gas were on average 0.33 eV too low (21%), and its energies to free an H atom 0.48 eV too high (18%). Some of the measured barriers count from H₂ dissolved in the oxide, which could move that first error by 0.1 eV (6%) either way. Those are all in Si, SiGe, SiC or SiO₂, and no other material's, passivant's or step's energy was checked. For HfO₂/SiO₂ on Si₀.₅Ge₀.₅(001), the HSE06 barrier for holes from amorphous HfO₂ into amorphous SiO₂, as a mean over its interfaces, is 0.54 eV (53%) under the median of 2 laboratories' measurements. For HfO₂/SiO₂ on Si₀.₅Ge₀.₅(001), the HSE06 barrier for electrons from Si₀.₅Ge₀.₅ into amorphous SiO₂, as a mean over its interfaces, is 0.75 eV (24%) under one laboratory's measurement. "}], "members": [{"member": "0%: a dangling bond on Si, backed by two Si and one O, with Si", "HSE06": 0.85, "HISS": 0.93, "r²SCAN": 0.87}, {"member": "25%: a dangling bond on Si, backed by two Ge and one O, with Si₀.₇₅Ge₀.₂₅", "HSE06": 0.83, "HISS": 0.91, "r²SCAN": 0.85}, {"member": "50%: a dangling bond on Si, backed by one Ge, one O and one Si, with Si₀.₅Ge₀.₅", "HSE06": 0.89, "HISS": 0.96, "r²SCAN": 0.92}], "agreement": {"margin": 0.05, "all methods": {"on_each_member's_sign": {"agree": 3, "disagree": 0}, "on_each_pair's_order": {"agree": 0, "disagree": 0, "too_close_to_tell": 3}}, "HISS against HSE06": {"on_each_member's_sign": {"agree": 3, "disagree": 0}, "on_each_pair's_order": {"agree": 0, "disagree": 0, "too_close_to_tell": 3}, "mean_difference": 0.0767, "mean_absolute_difference_as_percent_of_the_mean_size": 8.9, "mean_absolute_difference_in_changes_between_members_as_percent_of_their_mean_size": null}, "r²SCAN against HSE06": {"on_each_member's_sign": {"agree": 3, "disagree": 0}, "on_each_pair's_order": {"agree": 1, "disagree": 0, "too_close_to_tell": 2}, "mean_difference": 0.0233, "mean_absolute_difference_as_percent_of_the_mean_size": 2.7, "mean_absolute_difference_in_changes_between_members_as_percent_of_their_mean_size": null}}}, {"quantity": "the reaction energy, in eV", "methods_and_checks": [{"for": ["0%: a dangling bond on Si, backed by two Si and one O, with Si"], "about": "Plane-wave PAW DFT, with waves that fade out about a cutoff of 510 eV and end at 561, the one k-point (¼, ¼, ¼) and 0.01 eV of Gaussian smearing. A learned potential proposed each route, and r²SCAN and HSE06 each relaxed its ends and its elastic band, unless a member's note says otherwise. The other hybrids are single points on HSE06's path, and the other functionals on r²SCAN's. Each member has its own lowest route, so the partner atoms can differ, as well as what the series changes. A route has a start and an end. Each is this route's own local minimum, with the reactants or the products side by side, and their lowest form can lie well under it. A site alone was relaxed once from the clean stack's structure, with no search for lower forms. Against 10 measured activation energies of H₂'s reaction with dangling bonds and of the H's loss, with zero-point terms, HSE06 was 0.35 eV off on average (16% of their size). That missed our marks, but beat predicting no change between like cases. The others' mean misses were: HISS 0.36 eV (17%), r²SCAN 0.39 eV (18%). At the Si and Ge of a channel, its barriers counted from H₂ in the gas were on average 0.33 eV too low (21%), and its energies to free an H atom 0.48 eV too high (18%). Some of the measured barriers count from H₂ dissolved in the oxide, which could move that first error by 0.1 eV (6%) either way. Those are all in Si, SiGe, SiC or SiO₂, and no other material's, passivant's or step's energy was checked. For HfO₂/SiO₂ on Si(001), the HSE06 barrier for holes from Si into amorphous SiO₂, as a mean over its interfaces, is 0.61 eV (14%) under the median of 4 laboratories' measurements. For HfO₂/SiO₂ on Si(001), the HSE06 barrier for holes from amorphous HfO₂ into amorphous SiO₂, as a mean over its interfaces, is 0.54 eV (53%) under the median of 2 laboratories' measurements. For HfO₂/SiO₂ on Si(001), the HSE06 barrier for electrons from the valence edge of Si into amorphous SiO₂, as a mean over its interfaces, is 0.63 eV (15%) under the median of 2 laboratories' measurements. "}, {"for": ["25%: a dangling bond on Si, backed by two Ge and one O, with Si₀.₇₅Ge₀.₂₅"], "about": "Plane-wave PAW DFT, with waves that fade out about a cutoff of 510 eV and end at 561, the one k-point (¼, ¼, ¼) and 0.01 eV of Gaussian smearing. A learned potential proposed each route, and r²SCAN and HSE06 each relaxed its ends and its elastic band, unless a member's note says otherwise. The other hybrids are single points on HSE06's path, and the other functionals on r²SCAN's. Each member has its own lowest route, so the partner atoms can differ, as well as what the series changes. A route has a start and an end. Each is this route's own local minimum, with the reactants or the products side by side, and their lowest form can lie well under it. A site alone was relaxed once from the clean stack's structure, with no search for lower forms. Against 10 measured activation energies of H₂'s reaction with dangling bonds and of the H's loss, with zero-point terms, HSE06 was 0.35 eV off on average (16% of their size). That missed our marks, but beat predicting no change between like cases. The others' mean misses were: HISS 0.36 eV (17%), r²SCAN 0.39 eV (18%). At the Si and Ge of a channel, its barriers counted from H₂ in the gas were on average 0.33 eV too low (21%), and its energies to free an H atom 0.48 eV too high (18%). Some of the measured barriers count from H₂ dissolved in the oxide, which could move that first error by 0.1 eV (6%) either way. Those are all in Si, SiGe, SiC or SiO₂, and no other material's, passivant's or step's energy was checked. For HfO₂/SiO₂ on Si₀.₇₅Ge₀.₂₅(001), the HSE06 barrier for holes from amorphous HfO₂ into amorphous SiO₂, as a mean over its interfaces, is 0.54 eV (53%) under the median of 2 laboratories' measurements. "}, {"for": ["50%: a dangling bond on Si, backed by one Ge, one O and one Si, with Si₀.₅Ge₀.₅"], "about": "Plane-wave PAW DFT, with waves that fade out about a cutoff of 510 eV and end at 561, the one k-point (¼, ¼, ¼) and 0.01 eV of Gaussian smearing. A learned potential proposed each route, and r²SCAN and HSE06 each relaxed its ends and its elastic band, unless a member's note says otherwise. The other hybrids are single points on HSE06's path, and the other functionals on r²SCAN's. Each member has its own lowest route, so the partner atoms can differ, as well as what the series changes. A route has a start and an end. Each is this route's own local minimum, with the reactants or the products side by side, and their lowest form can lie well under it. A site alone was relaxed once from the clean stack's structure, with no search for lower forms. Against 10 measured activation energies of H₂'s reaction with dangling bonds and of the H's loss, with zero-point terms, HSE06 was 0.35 eV off on average (16% of their size). That missed our marks, but beat predicting no change between like cases. The others' mean misses were: HISS 0.36 eV (17%), r²SCAN 0.39 eV (18%). At the Si and Ge of a channel, its barriers counted from H₂ in the gas were on average 0.33 eV too low (21%), and its energies to free an H atom 0.48 eV too high (18%). Some of the measured barriers count from H₂ dissolved in the oxide, which could move that first error by 0.1 eV (6%) either way. Those are all in Si, SiGe, SiC or SiO₂, and no other material's, passivant's or step's energy was checked. For HfO₂/SiO₂ on Si₀.₅Ge₀.₅(001), the HSE06 barrier for holes from amorphous HfO₂ into amorphous SiO₂, as a mean over its interfaces, is 0.54 eV (53%) under the median of 2 laboratories' measurements. For HfO₂/SiO₂ on Si₀.₅Ge₀.₅(001), the HSE06 barrier for electrons from Si₀.₅Ge₀.₅ into amorphous SiO₂, as a mean over its interfaces, is 0.75 eV (24%) under one laboratory's measurement. "}], "members": [{"member": "0%: a dangling bond on Si, backed by two Si and one O, with Si", "HSE06": 0.38, "HISS": 0.47, "r²SCAN": 0.33}, {"member": "25%: a dangling bond on Si, backed by two Ge and one O, with Si₀.₇₅Ge₀.₂₅", "HSE06": 0.42, "HISS": 0.48, "r²SCAN": 0.37}, {"member": "50%: a dangling bond on Si, backed by one Ge, one O and one Si, with Si₀.₅Ge₀.₅", "HSE06": 0.33, "HISS": 0.41, "r²SCAN": 0.27}], "agreement": {"margin": 0.05, "all methods": {"on_each_member's_sign": {"agree": 3, "disagree": 0}, "on_each_pair's_order": {"agree": 1, "disagree": 0, "too_close_to_tell": 2}}, "HISS against HSE06": {"on_each_member's_sign": {"agree": 3, "disagree": 0}, "on_each_pair's_order": {"agree": 1, "disagree": 0, "too_close_to_tell": 2}, "mean_difference": 0.0767, "mean_absolute_difference_as_percent_of_the_mean_size": 20.4, "mean_absolute_difference_in_changes_between_members_as_percent_of_their_mean_size": 33.3}, "r²SCAN against HSE06": {"on_each_member's_sign": {"agree": 3, "disagree": 0}, "on_each_pair's_order": {"agree": 1, "disagree": 0, "too_close_to_tell": 2}, "mean_difference": -0.0533, "mean_absolute_difference_as_percent_of_the_mean_size": 14.2, "mean_absolute_difference_in_changes_between_members_as_percent_of_their_mean_size": 11.1}}}]}